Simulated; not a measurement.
{"formula": "CaInTe2", "space_group": "P4/mmm", "property": "optical response and colour of a metal", "method": {"name": "r²SCAN+rVV10", "program": "dft", "known_error": "In our tests on 21 metals, its reflectance near 633 nm missed the measured one by 4 percentage points in the median, but by 19 to 28 in copper, TiN and AuAl₂, and in an earlier test by 38 in VN."}, "notes": ["The spectrum is that of independent particles, without local fields or spin–orbit coupling. The free electrons' damping isn't calculated, but taken as 0.1 eV. The transitions between bands are smeared by 0.1 eV, and their lifetimes, which would smooth peaks and dips, are left out.", "A reflectance is a flat surface's at normal incidence, and the colour is that of its mirror reflection in daylight. They and ε are means over polarisations. The film is free-standing and has that mean ε, and the sunlight is AM1.5G. The sphere is far smaller than the wavelength, and a value for a range is a mean over photon energy. The dip is the lowest clear local minimum from 390 to 750 nm, and its place is only rough.", "The lowest plasmon is taken as the first energy at which ε₁ rises through zero with an ε₂ under 2, or under 5 if that zero is sharp. The strongest peak of energy loss can lie far higher."], "values": {"unscreened_plasma_energy_of_free_electrons_eV": 4.27, "least_unscreened_plasma_energy_over_polarisations_eV": 3.46, "polarisation_of_plasmon_and_onset": "across c", "lowest_plasmon_eV": 1.35, "interband_onset_eV": 1.56, "width_of_clear_window_above_plasmon_eV": 0.21, "reflectance_percent": {"450 nm": 30, "550 nm": 35, "633 nm": 35, "650 nm": 34}, "permittivity_at_633_nm": {"ε1": 9.7, "ε2": 8.5}, "dip_in_reflectance": {"wavelength_nm": 400, "reflectance_percent": 27}, "interband_ε2": {"0.5 eV": 0.0, "0.75 eV": 0.0, "1 eV": 0.0, "1.25 eV": 0.0, "1.5 eV": 0.49, "2 eV": 8.9, "3 eV": 6.2, "5 eV": 9.7}, "colour_CIELAB": {"L*": 66, "a*": -1, "b*": 7, "C*": 7}, "sunlight_absorbed_by_an_opaque_piece_percent": 59, "daylight_through_a_10_nm_film_percent": 43, "width_of_hyperbolic_range_eV": 0.2, "absorption_of_a_small_sphere_in_water_um2_per_um3": {"400 to 700 nm": 14, "700 to 1350 nm": 14}, "mean_interband_ε2_from_800_to_2500_nm": 0.06}, "structure": {"cell": {"a": 4.416, "c": 6.378}, "sites": [["Ca", "1a", 0, 0, 0], ["In", "1d", 0.5, 0.5, 0.5], ["Te", "1b", 0, 0, 0.5], ["Te", "1c", 0.5, 0.5, 0]], "relaxed_in": "r²SCAN+rVV10", "starting_structure": "a calculated one from the Alexandria database"}, "ground_state": {"method": "r²SCAN+rVV10", "program": "dft", "energy_above_hull_meV_per_atom": 58, "magnetic_order": "none"}, "notes_on_the_results": {"notes": ["The free electrons' plasma energy is 4.27 eV (4.6 across c and 3.5 along c). The plasmon is given for light polarised across c, where the crystal conducts best. With the transitions between bands, the lowest plasmon lies at 1.35 eV, where that polarisation's ε₁ rises through zero and ε₂, with the free electrons' part, is 0.88. By axis, the lowest plasmons are: 1.35 eV across c and 1.06 eV along c.", "Up to 8 eV, the mean ε₂ of the transitions between bands has local peaks of 9.6 at 2.2 eV and 10 at 4.6 eV. For light polarised across c, the ε₂ of the transitions between bands first reaches 1 at 1.56 eV. It stays under 1 from the plasmon up to 1.56 eV, which is a clear window of 0.21 eV.", "Between 0.5 and 5 eV, a small sphere of it in water absorbs with its most prominent peak at 1.22 eV, where its cross-section for each volume is 74 μm² per μm³ and ε is −3.4 + 1.2i for the polarisation that absorbs most. The sphere's plasmon needs ε₁ near −3.5 and a small ε₂.", "From 1.11 eV to 1.31 eV the crystal is hyperbolic: ε₁ is negative for one polarisation and positive for another, and in both larger in size than ε₂. The loss matters least at 1.19 eV, where ε is −4.3 + 1.3i across c and 2.6 + 0.70i along c. Its lower end is set by the positive ε₁, and just beyond it ε is 0.86 + 0.89i along c. Its upper end is set by the negative ε₁, and just beyond it ε is −0.80 + 0.93i across c.", "The remaining notes are on the crystal's structure and ground state.", "The crystal's relaxation began in space group P4mm with 4 atoms in the primitive cell, and ended within 0.03 Å of the higher symmetry of space group P4/mmm."]}, "run_times": {"this_property": ["r²SCAN+rVV10 single point with independent-particle optics (4 atoms, 490 k-points, 245-point k-mesh for the optics, 68 bands, k·p interpolation between the k-points): 33 s on 4 vCPUs (AMD EPYC)."]}}